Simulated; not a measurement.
{"capacitor": "A film of tetragonal (P4mm) BaTiO₃ (001), 21 cation planes thick, ending in TiO₂, at the polar bulk's lattice, between SrO-ended SrRuO₃(001) electrodes", "model": "It's a periodic stack at 0 K, which starts as one domain with abrupt, coherent interfaces, though the search may move their outermost anions. One slab of the electrode joins the film's top to the next image's bottom, which shorts the capacitor. The cell's area is 15.7 Å², each plane has 1 of the film's cations, and the electrodes are strained onto it. All but three planes at each face of the film move sideways as one, so in its middle the octahedra can't tilt, nor the film polarise in its plane. Each electrode is centred on the fourfold axis of a simple perovskite's cell, and the stack is held to whatever symmetry it has.", "method": "Plane-wave PAW DFT in VASP 6.6.1 at 520 eV, with 6 irreducible k-points, Gaussian smearing of 0.15 eV and no spin. For each face the learned potential PET-MAD proposed structures, from the registries that keep a simple perovskite's fourfold axis, at one orientation of the electrode. The whole stack's atoms and its third cell vector were then relaxed in r²SCAN+rVV10, with PET-MAD proposing the steps. Every other method is a single point on that structure. A barrier is the distance from the Fermi level to the film's band edge, extrapolated to its outermost cations along the straight line of the electrostatic potential at its middle's atoms, whose slope is the field. In a polar (001) fluorite that line is fitted with a tail from each face, which falls to 31% a plane, so its field is the one that the middle would have without the faces' distortions. r²SCAN+rVV10's edges are those of a crystal that repeats the film's middle, on a Γ-centred mesh and without spin–orbit coupling. Each other method's edges are those, moved by its difference from r²SCAN+rVV10 in the bulk. r²SCAN+rVV10, PBEsol, LDA and RPBE, whose gaps are too small, are each self-consistent in the whole stack, as is TASK, whose gap is wider. The values with HSE06's edges keep r²SCAN+rVV10's potential and Fermi level in the stack. The polarisation is the Berry phase of the crystal that repeats the middle, and the displacement field adds the electrons' response to the film's field, by PBEsol's optical permittivity. A layer's offset is null where it lacks a fifth or more of the bulk's anions. A contact is a pair within 1.2 times the sum of its covalent radii, and isn't a bond where anions lie between two metals.", "known_errors": "These ideal interfaces miss our marks against measured ones, which are rough, oxidised and full of defects. Our 52 barriers with HSE06's edges are a mean of 0.6 eV (28%) off, counting three that we couldn't calculate as wholly wrong, and their changes between electrodes 0.47 eV (94%), with 71% of signs right. In GaN the Fermi level always came out too near the valence band, by up to 1.2 eV. In our own tests, HSE06 in the whole stack differed from its edges alone by a mean of 0.15 eV, and by up to 0.7 (25%). An electrode twice as thick moved two stacks' barriers by up to 0.07 eV (3%), and Quantum ESPRESSO matched VASP's PBEsol barriers to a mean of 0.01 eV (under 1%). The barriers' changes on switching also miss our mark. Eight are a mean of 0.7 eV (130%) from measured ones, which is worse than guessing no change. SrRuO₃'s screening length on BaTiO₃ is 2.1 and 3.4 times two measured ones. An electrode twice as thick moved two stacks' changes by 0.05 eV (14 and 10%). Faces of nearly the same energy can have very different barriers, and the search can miss a lower one. Between HfO₂, Hf₀.₅Zr₀.₅O₂ and ZrO₂ on one electrode, beyond the usual shift between those films, 30% of the barriers differed by over 0.25 eV (14% of their mean), and the worst by 2.5 eV, which can reverse the change on switching. So such a difference may come from the face that was found, and not from the film or electrode.", "numerical_checks": "The relaxation took 4 DFT points, and left a largest force of 0.023 eV/Å. A single point with spin ended with moments of up to 1.49 µB, on Ru, and an energy 0.980 eV a cell lower. A finer k-mesh moves PBEsol's barriers by up to 0.021 eV (1.1% of its gap), and the voltage across the film from -0.770 to -0.775 V (by 1%). Spin moves r²SCAN+rVV10's barriers by up to 0.061 eV (2.7% of its gap), and the voltage across the film from -0.858 to -0.876 V (by 2%).", "doubts": ["Some of these results are doubtful; see the notes after them."], "the_film's_bulk": {"lattice": "stress-free", "atoms_in_its_cell": 5, "that_cell's_r²SCAN+rVV10_edges_A": [3.965, 3.965, 4.061], "angles_deg": [90.0, 90.0, 90.0], "gaps_eV": {"r²SCAN+rVV10": 2.23, "PBEsol": 1.83, "LDA": 1.78, "RPBE": 1.91, "TASK": 2.62, "HSE06": 3.33}, "the_polar_phase's_r²SCAN+rVV10_polarisation_across_the_film_uC_per_cm2": 34.4, "its_PBEsol_optical_permittivity": 5.65}, "the_electrodes": {"crystal": "cubic perovskite SrRuO₃", "face": "SrO-ended SrRuO₃(001)", "r²SCAN+rVV10_bulk_a_b_c_A": [3.919, 3.919, 3.919], "principal_strains_to_fit_the_film_percent": [1.2, 1.2], "atomic_planes": 7, "atoms_in_its_first_plane": {"Sr": 1, "O": 1}}, "on_switching": {"about": "The downward state is the upward one inverted. Each electrode keeps one registry in both polarities, but its bonding can change. The effective screening length is ε₀ times the barrier's change over the displacement field's, and is negative where that bonding outweighs the imperfect screening.", "either_electrode": {"electron_barrier_with_the_polarisation_pointing_away_less_towards_it_eV": {"r²SCAN+rVV10": 0.86, "PBEsol": 0.77, "LDA": 0.76, "RPBE": 0.79, "TASK": 0.96, "the_methods_agree_in_sign": "yes", "PBEsol_on_a_finer_k-mesh": 0.77, "r²SCAN+rVV10_with_spin": 0.88}, "r²SCAN+rVV10_effective_screening_length_A": 0.159}}, "polarised_upwards": {"outcome": "It stays polar, with 73% of the bulk's polarisation across its middle.", "between_the_outermost_cation_planes_A": 40.29, "barriers_at_the_bottom_and_top_eV": {"HSE06's edges on r²SCAN+rVV10's line-up": {"for_electrons": [1.57, 0.71], "for_holes": [1.75, 2.61]}, "r²SCAN+rVV10": {"for_electrons": [1.17, 0.32], "for_holes": [1.03, 1.89]}, "PBEsol": {"for_electrons": [0.89, 0.12], "for_holes": [0.92, 1.69]}, "LDA": {"for_electrons": [0.85, 0.08], "for_holes": [0.91, 1.68]}, "RPBE": {"for_electrons": [0.96, 0.17], "for_holes": [0.93, 1.72]}, "TASK": {"for_electrons": [1.4, 0.44], "for_holes": [1.2, 2.17]}, "PBEsol_on_a_finer_k-mesh": {"for_electrons": [0.91, 0.13], "for_holes": [0.9, 1.67]}, "r²SCAN+rVV10_with_spin": {"for_electrons": [1.13, 0.26], "for_holes": [1.08, 1.95]}}, "upward_field_in_the_film_MV_per_cm": {"r²SCAN+rVV10": -2.1, "PBEsol": -1.9, "LDA": -1.9, "RPBE": -2.0, "TASK": -2.4}, "r²SCAN+rVV10_in_the_middle": {"upward_polarisation_of_its_structure_at_no_field_uC_per_cm2": 25.0, "upward_displacement_field_uC_per_cm2": 23.9, "strain_across_the_film_percent": -0.8}, "r²SCAN+rVV10_cation_planes_from_the_bottom": {"height_A": [0.0, 1.98, 4.04, 6.0, 8.07, 10.02, 12.1, 14.05, 16.13, 18.08, 20.16, 22.11, 24.19, 26.15, 28.22, 30.18, 32.25, 34.21, 36.28, 38.25, 40.29], "cations'_offset_above_their_layer's_anions_A": [0.11, 0.09, 0.1, 0.08, 0.1, 0.08, 0.1, 0.08, 0.1, 0.08, 0.1, 0.08, 0.1, 0.08, 0.1, 0.08, 0.1, 0.08, 0.1, 0.09, 0.06], "that_offset_in_the_bulk_A": [0.14, 0.13, 0.14, 0.13, 0.14, 0.13, 0.14, 0.13, 0.14, 0.13, 0.14, 0.13, 0.14, 0.13, 0.14, 0.13, 0.14, 0.13, 0.14, 0.13, 0.14], "states_at_the_Fermi_level_per_eV_and_cation": [0.041, 0.0016, 0.0014, 3.5e-05, 6.2e-05, 1.2e-06, 3e-06, 5.6e-08, 2e-07, 4.4e-09, 1.4e-07, 8.1e-09, 1.3e-06, 1.1e-07, 1.9e-05, 1.7e-06, 0.00028, 3e-05, 0.0043, 0.0012, 0.068], "cations'_mean_Bader_charge_e": [2.3, 1.56, 2.3, 1.56, 2.3, 1.56, 2.3, 1.56, 2.3, 1.56, 2.3, 1.56, 2.3, 1.56, 2.3, 1.56, 2.3, 1.56, 2.3, 1.56, 2.29]}, "r²SCAN+rVV10_interfaces": {"bottom": {"outermost_cations_to_the_electrode's_first_plane_A": 1.96, "that_plane's_buckling_A": 0.07, "outermost_non-metals'_heights_beyond_those_cations_A": {"O": [0.11, 0.11]}, "contacts_from_the_film_to_the_electrode": [{"pair": "Ti–O", "per_nm2": 6.4, "shortest_and_mean_A": [1.99, 1.99]}, {"pair": "O–Sr", "per_nm2": 25.4, "shortest_and_mean_A": [2.69, 2.69]}, {"pair": "Ti–Sr", "per_nm2": 25.4, "shortest_and_mean_A": [3.4, 3.4]}, {"pair": "Ba–Sr", "per_nm2": 6.4, "shortest_and_mean_A": [3.9, 3.9]}], "Bader_charge_of_the_electrode's_nearer_half_e_per_nm2": 1.69, "outermost_non-metals'_mean_Bader_charges_e": {"O": -1.31}, "search": "Of 2 structures relaxed on PET-MAD, no other was distinct and low enough to try in DFT."}, "top": {"outermost_cations_to_the_electrode's_first_plane_A": 1.88, "that_plane's_buckling_A": 0.09, "outermost_non-metals'_heights_beyond_those_cations_A": {"O": [-0.06, -0.06]}, "contacts_from_the_film_to_the_electrode": [{"pair": "Ti–O", "per_nm2": 6.4, "shortest_and_mean_A": [1.83, 1.83]}, {"pair": "O–Sr", "per_nm2": 25.4, "shortest_and_mean_A": [2.81, 2.81]}, {"pair": "Ti–Sr", "per_nm2": 25.4, "shortest_and_mean_A": [3.4, 3.4]}, {"pair": "Ba–Sr", "per_nm2": 6.4, "shortest_and_mean_A": [3.97, 3.97]}], "Bader_charge_of_the_electrode's_nearer_half_e_per_nm2": 0.87, "outermost_non-metals'_mean_Bader_charges_e": {"O": -1.31}, "search": "Of 2 structures relaxed on PET-MAD, no other was distinct and low enough to try in DFT."}}, "r²SCAN+rVV10_structure": {"formula": "Ti11O42Ba10Sr4Ru3", "cell_A": [[3.965, 0.0, 0.0], [0.0, 3.965, 0.0], [0.0, 0.0, 55.838]], "atoms_x_y_z_A": "O 1.98 1.98 -5.89; Sr 0.00 0.00 -5.86; O 0.00 1.98 -3.95; O 1.98 0.00 -3.95; Ru 1.98 1.98 -3.91; O 1.98 1.98 -1.99; Sr 0.00 0.00 -1.92; O 1.98 0.00 -0.11; O 3.97 1.98 -0.11; Ti 1.98 1.98 0.00; O 1.98 1.98 1.89; Ba 0.00 0.00 1.98; O 1.98 0.00 3.94; O 0.00 1.98 3.94; Ti 1.98 1.98 4.04; O 1.98 1.98 5.91; Ba 0.00 0.00 6.00; O 1.98 0.00 7.97; O 0.00 1.98 7.97; Ti 1.98 1.98 8.07; O 1.98 1.98 9.94; Ba 3.97 3.97 10.02; O 1.98 0.00 12.00; O 0.00 1.98 12.00; Ti 1.98 1.98 12.10; O 1.98 1.98 13.97; Ba 0.00 0.00 14.05; O 1.98 0.00 16.03; O 0.00 1.98 16.03; Ti 1.98 1.98 16.13; O 1.98 1.98 18.00; Ba 0.00 0.00 18.08; O 1.98 0.00 20.06; O 0.00 1.98 20.06; Ti 1.98 1.98 20.16; O 1.98 1.98 22.03; Ba 0.00 0.00 22.11; O 1.98 0.00 24.09; O 0.00 1.98 24.09; Ti 1.98 1.98 24.19; O 1.98 1.98 26.06; Ba 0.00 0.00 26.15; O 1.98 0.00 28.12; O 0.00 1.98 28.12; Ti 1.98 1.98 28.22; O 1.98 1.98 30.10; Ba 0.00 0.00 30.18; O 1.98 0.00 32.15; O 0.00 1.98 32.15; Ti 1.98 1.98 32.25; O 1.98 1.98 34.13; Ba 0.00 0.00 34.21; O 1.98 0.00 36.18; O 3.97 1.98 36.18; Ti 1.98 1.98 36.28; O 1.98 1.98 38.16; Ba 3.97 0.00 38.25; O 1.98 0.00 40.23; O 0.00 1.98 40.23; Ti 1.98 1.98 40.29; O 1.98 1.98 42.12; Sr 0.00 0.00 42.21; O 3.97 1.98 44.07; O 1.98 3.97 44.07; Ru 1.98 1.98 44.12; O 1.98 1.98 46.07; Sr 0.00 0.00 46.09; O 0.00 1.98 48.00; O 1.98 0.00 48.00; Ru 1.98 1.98 48.02"}}, "notes_on_the_results": {"doubts": ["In this stack, in PBEsol, LDA and RPBE a band edge at a face is within 0.3 eV of the Fermi level or past it, which may pin those methods there."]}, "run_times": ["r²SCAN+rVV10 relaxation of the film's bulk crystal in VASP (5 atoms): 494 s on 32 vCPUs (AMD EPYC).", "r²SCAN+rVV10, PBEsol, LDA, RPBE, TASK band edges of the film's bulk crystal in VASP (5 atoms): 51 s on 32 vCPUs (AMD EPYC).", "HSE06 band edges of the film's bulk crystal in VASP (5 atoms): 881 s on 32 vCPUs (AMD EPYC).", "r²SCAN+rVV10 Berry phases and PBEsol optical permittivity of the film's bulk crystal in VASP (5 atoms): 1,003 s on 32 vCPUs (AMD EPYC).", "r²SCAN+rVV10 relaxation of an electrode's bulk crystal in VASP (5 atoms): 482 s on 16 vCPUs (AMD EPYC).", "search for an interface's structure with the learned potential PET-MAD, 2 runs (35 atoms): 36 to 37 s each on 8 vCPUs (AMD EPYC).", "first relaxation of a capacitor with the learned potential PET-MAD (70 atoms): 28 s on 8 vCPUs (Intel Xeon).", "r²SCAN+rVV10 relaxation of a capacitor in VASP, with steps from PET-MAD (70 atoms): 1,267 s on 32 vCPUs (AMD EPYC).", "r²SCAN+rVV10 single point of a capacitor in VASP, with Bader charges by critic2 (70 atoms): 521 s on 32 vCPUs (AMD EPYC).", "PBEsol, LDA, RPBE single points of a capacitor in VASP (70 atoms): 439 s on 32 vCPUs (Intel Xeon).", "PBEsol single point of a capacitor in VASP (70 atoms): 507 s on 32 vCPUs (AMD EPYC).", "r²SCAN+rVV10 single point of a capacitor with spin in VASP (70 atoms): 1,720 s on 32 vCPUs (AMD EPYC).", "TASK single point of a capacitor in VASP (70 atoms): 566 s on 32 vCPUs (AMD EPYC).", "r²SCAN+rVV10 band edges and Berry phase of a crystal that repeats the film's middle in VASP (5 atoms): 107 s on 32 vCPUs (AMD EPYC)."]}